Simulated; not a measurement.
{"formula": "Ti2Pd2Cu2InGa", "space_group": "P-4m2", "property": "optical response and colour of a metal", "method": {"name": "r²SCAN", "program": "dft", "known_error": "In our tests on 21 metals, its reflectance near 633 nm missed the measured one by 4 percentage points in the median, but by 19 to 28 in copper, TiN and AuAl₂, and in an earlier test by 38 in VN."}, "notes": ["The spectrum is that of independent particles, without local fields or spin–orbit coupling. The free electrons' damping isn't calculated, but taken as 0.1 eV. The transitions between bands are smeared by 0.1 eV, and their lifetimes, which would smooth peaks and dips, are left out.", "A reflectance is a flat surface's at normal incidence, and the colour is that of its mirror reflection in daylight. They and ε are means over polarisations. The film is free-standing and has that mean ε, and the sunlight is AM1.5G. The sphere is far smaller than the wavelength, and a value for a range is a mean over photon energy. The dip is the lowest clear local minimum from 390 to 750 nm, and its place is only rough.", "r²SCAN puts the filled d bands of Cu too high, so any transitions from them begin too low, in a true metal by some tenths of an eV.", "The lowest plasmon is taken as the first energy at which ε₁ rises through zero with an ε₂ under 2, or under 5 if that zero is sharp. The strongest peak of energy loss can lie far higher. Over 8 eV ε₁ often grazes zero, so the plasmon can be many eV wide, and another zero could have counted. Its energy hasn't been tested against measurement."], "values": {"unscreened_plasma_energy_of_free_electrons_eV": 3.14, "least_unscreened_plasma_energy_over_polarisations_eV": 2.91, "polarisation_of_plasmon_and_onset": "across c", "lowest_plasmon_eV": 13.82, "interband_onset_eV": null, "reflectance_percent": {"450 nm": 43, "550 nm": 39, "633 nm": 44, "650 nm": 45}, "permittivity_at_633_nm": {"ε1": 3.5, "ε2": 14}, "dip_in_reflectance": {"wavelength_nm": 520, "reflectance_percent": 38}, "interband_ε2": {"0.5 eV": 16, "0.75 eV": 29, "1 eV": 43, "1.25 eV": 32, "1.5 eV": 22, "2 eV": 13, "3 eV": 17, "5 eV": 9.6}, "colour_CIELAB": {"L*": 70, "a*": 5, "b*": -3, "C*": 6}, "sunlight_absorbed_by_an_opaque_piece_percent": 49, "daylight_through_a_10_nm_film_percent": 34, "width_of_hyperbolic_range_eV": 0.0, "absorption_of_a_small_sphere_in_water_um2_per_um3": {"400 to 700 nm": 12, "700 to 1350 nm": 5.6}, "mean_interband_ε2_from_800_to_2500_nm": 31}, "structure": {"cell": {"a": 4.344, "c": 6.33}, "sites": [["Ti", "1a", 0, 0, 0], ["Ti", "1c", 0.5, 0.5, 0.5], ["Pd", "2g", 0, 0.5, 0.2667], ["Cu", "2g", 0, 0.5, 0.7336], ["In", "1b", 0.5, 0.5, 0], ["Ga", "1d", 0, 0, 0.5]], "relaxed_in": "r²SCAN", "starting_structure": "a calculated one from the Open Quantum Materials Database"}, "ground_state": {"method": "r²SCAN", "program": "dft", "energy_above_hull_meV_per_atom": 27, "magnetic_order": "none"}, "notes_on_the_results": {"notes": ["The free electrons' plasma energy is 3.14 eV (3.2 across c and 2.9 along c). The plasmon is given for light polarised across c, where the crystal conducts best. That polarisation's ε₁ first rises through zero at 0.47 eV, but with an ε₂ of 23 that is too damped to count as a plasmon. The lowest zero that is sharp, or has little loss, is the plasmon at 13.82 eV.", "Up to 8 eV, the mean ε₂ of the transitions between bands has local peaks of 44 at 1.0 eV and 19 at 4.1 eV. For light polarised across c, the ε₂ of the transitions between bands is already over 1 at 0.3 eV, the lowest energy that is looked at, so no onset is given. A clear window, in which it stays under 1 just above the plasmon, is looked for only where the plasmon lies under 5 eV.", "Between 0.5 and 5 eV, a small sphere of it in water absorbs with its most prominent peak at 2.20 eV, where its cross-section for each volume is 13 μm² per μm³ and ε is 4.7 + 13i for the polarisation that absorbs most. By 5 eV that cross-section has risen further, to 56. The sphere's plasmon needs ε₁ near −3.5 and a small ε₂.", "From 1.50 eV to 1.73 eV, ε₁ is negative for one polarisation and positive for another. But to count as hyperbolic it has to be larger in size than ε₂ in both, and no such range is 0.05 eV wide. Within that stretch it comes nearest at 1.67 eV, where ε is 0.91 + 18i across c and −0.94 + 17i along c."]}, "run_times": {"this_property": ["r²SCAN single point with independent-particle optics (8 atoms, 490 k-points, 245-point k-mesh for the optics, 121 bands, k·p interpolation between the k-points): 70 s on 4 vCPUs (AMD EPYC)."]}}